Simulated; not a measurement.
{"formula": "Zr2NiSi", "space_group": "P2_1/m", "property": "orbital make-up of the electronic states", "method": {"name": "r²SCAN, with Löwdin's projections of the states", "program": "our DFT code", "known_error": "In our tests on 61 crystals, our DFT code and VASP agreed within 0.05 eV on a centre and 1 point on a share nine times in ten, but another choice of orbitals often changes a share by 10 to 60% of itself, and typically moves a centre by 0.1 eV, or by 0.3 for an early metal's d and 0.7 for a metal's p."}, "notes": ["Our DFT code projects the states on free atoms' orbitals, made orthogonal by Löwdin's method, and our own script averages over energy, so counts and shares are approximate.", "A shell's centre is the mean energy of the middle 80% of its filled states, over all its element's atoms, and its marks are the means around their 10% and 90% points. Its count includes its share of the bonds, so a formally empty shell has one too.", "Energies are from the Fermi level, and states are counted down to −12 eV, or −17 for Zr 4d and Si 3p. A shell may have gaps between its marks, so its centre is a mean and needn't be a level. Weight in a distant band can pull a mark far out, and the centre too.", "Densities of states are of both spins, and are converged to about 5%, except beside narrow peaks and in dips. Those at the Fermi level are averaged over about 0.1 eV, so beside a steep edge they take in its tail.", "The rest of the states lies in shells that aren't named, such as most elements' outer s, or in no orbital, as between the atoms. Most metals' empty p shells aren't projected on, so their neighbours' counts and shares take in part of that weight."], "values": {"filled_shells": {"Zr 4d": {"electrons_per_atom": 3.1, "centre_eV": -1.85, "lower_mark_eV": -4.8, "upper_mark_eV": -0.2}, "Ni 3d": {"electrons_per_atom": 8.8, "centre_eV": -2.33, "lower_mark_eV": -3.3, "upper_mark_eV": -1.1}, "Si 3p": {"electrons_per_atom": 3.2, "centre_eV": -2.84, "lower_mark_eV": -4.8, "upper_mark_eV": -0.7}}, "states_at_the_fermi_level_per_eV_per_atom": 0.81, "mean_states_per_eV_per_atom_in_ranges_from_the_fermi_level": {"−1.5 to 0 eV": 0.97, "−0.3 to 0 eV": 1.05, "0 to 0.3 eV": 0.76, "0 to 1.5 eV": 0.62}, "shares_at_the_fermi_level_percent": {"Zr 4d": 64, "Ni 3d": 16, "Si 3p": 9, "the rest": 12}, "states_at_the_fermi_level_per_eV_per_atom_of_its_element": {"Zr 4d": 1.03, "Ni 3d": 0.53, "Si 3p": 0.28}}, "structure": {"cell": {"a": 5.374, "b": 3.695, "c": 7.537, "beta": 110.97}, "sites": [["Zr", "2e", 0.2109, 0.25, 0.4368], ["Zr", "2e", 0.2132, 0.25, 0.9178], ["Ni", "2e", 0.6429, 0.25, 0.2928], ["Si", "2e", 0.6504, 0.25, 0.7893]], "relaxed_in": "r²SCAN", "starting_structure": "a calculated one from the Alexandria database"}, "ground_state": {"method": "r²SCAN", "program": "our DFT code", "energy_above_hull_meV_per_atom": 47, "magnetic_order": "none"}, "notes_on_the_results": {"notes": ["Within 1.5 eV of the Fermi level the density of states, per eV and atom and averaged over about 0.1 eV, is highest (1.11) at −1.05 eV. Within 1.5 eV of the Fermi level it is lowest (0.38) at the upper end of that range."]}, "run_times": {"this_property": ["Our DFT code, r²SCAN single point with density of states (8 atoms, 350 k-points, 2,340-point k-mesh for the density of states): 32 s on 16 vCPUs (AMD EPYC)."]}}